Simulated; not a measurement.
{"formula": "InGa3Se4", "space_group": "P6_3mc", "property": "phonon spectrum", "method": {"name": "harmonic phonons by finite displacements in r²SCAN+rVV10", "program": "The DFT code for the forces and phonopy 4.13 for the interpolation, with our own scripts for the force constants and sums", "known_error": "In our tests of r²SCAN on insulators without moments, the highest optical frequency at Γ, without any longitudinal shift, was typically 1.3% from the measured one (91 crystals) and the entropy at 298 K 1.2% (62), with nine in ten within about 6 and 4%, but one soft polar mode was 30% too low."}, "notes": ["The force constants are from frozen waves at 4 distinct wavevectors, on a superlattice that is at least 7 Å across.", "The LO–TO splitting is from Born charges and ε∞ found by perturbation theory with r²SCAN.", "The sums over the modes are given whether or not the crystal survives to each temperature, and leave out anharmonicity and thermal expansion.", "An instability between the calculated wavevectors could be missed, as could a weak one to a uniform strain.", "The Debye temperature is that of a Debye spectrum with the same mean frequency, and can lie far from the usual one, which rests on the sound waves.", "The dispersion's lines are in the reciprocal axes of the conventional cell, and run from Γ up to the wave that doubles the primitive cell. A point with * is interpolated, which is least sure for the lowest branches, and can make a real mode imaginary. At ζ = 0 the longitudinal modes have their shift for that direction. On a superlattice under 10 Å across, a low mode with * can be off by half or more, as one was in our test of HfVGe.", "The remaining notes are on the crystal's structure and ground state.", "The gap in r²SCAN+rVV10 is typically 20 to 30% too narrow, by our tests."], "caution": "Some of these results are doubtful; see the notes after them.", "values": {"has_imaginary_modes": null, "highest_frequency_cm-1": 303, "optical_frequencies_at_gamma_cm-1": [12, 12, 13, 13, 18, 18, 23, 25, 35, 48, 48, 48, 48, 58, 58, 58, 58, 121, 122, 130, 131, 183, 183, 183, 183, 202, 202, 202, 202, 204, 204, 204, 204, 208, 208, 208, 208, 223, 228, 236, 239, 276, 276, 303, 303], "frequencies_at_zone_boundary_cm-1": {"A": [7, 7, 7, 7, 13, 13, 17, 17, 17, 17, 32, 32, 48, 48, 48, 48, 58, 58, 58, 58, 122, 122, 130, 130, 183, 183, 183, 183, 202, 202, 202, 202, 204, 204, 204, 204, 208, 208, 208, 208, 228, 228, 239, 239, 276, 276, 303, 303], "M": [53, 53, 60, 60, 65, 65, 67, 67, 75, 75, 76, 76, 81, 81, 93, 93, 112, 112, 126, 126, 152, 152, 164, 164, 190, 190, 195, 195, 199, 199, 203, 203, 206, 206, 210, 210, 211, 211, 227, 227, 228, 228, 232, 232, 266, 266, 295, 295], "L": [53, 53, 60, 60, 65, 65, 67, 67, 75, 75, 76, 76, 81, 81, 93, 93, 112, 112, 126, 126, 152, 152, 164, 164, 190, 190, 195, 195, 199, 199, 203, 203, 206, 206, 210, 210, 211, 211, 227, 227, 228, 228, 232, 232, 266, 266, 295, 295]}, "dispersion_cm-1": {"(ζ, 0, 0)": {"ζ = 0": [0, 0, 0, 12, 12, 13, 13, 18, 18, 23, 25, 35, 48, 48, 48, 48, 58, 58, 58, 58, 121, 122, 130, 131, 183, 183, 183, 186, 202, 202, 202, 202, 204, 204, 204, 206, 208, 208, 208, 223, 228, 236, 239, 242, 276, 276, 303, 303], "ζ = 1/4*": [34, 35, 39, 39, 47, 48, 48, 49, 66, 66, 71, 72, 77, 77, 80, 81, 101, 101, 113, 113, 126, 126, 134, 135, 187, 187, 199, 199, 201, 201, 205, 205, 206, 206, 210, 210, 212, 212, 224, 224, 228, 231, 236, 237, 268, 268, 298, 298], "ζ = 1/2": [53, 53, 60, 60, 65, 65, 67, 67, 75, 75, 76, 76, 81, 81, 93, 93, 112, 112, 126, 126, 152, 152, 164, 164, 190, 190, 195, 195, 199, 199, 203, 203, 206, 206, 210, 210, 211, 211, 227, 227, 228, 228, 232, 232, 266, 266, 295, 295]}, "(ζ, ζ, 0)": {"ζ = 0": [0, 0, 0, 12, 12, 13, 13, 18, 18, 23, 25, 35, 48, 48, 48, 48, 58, 58, 58, 58, 121, 122, 130, 131, 183, 183, 183, 186, 202, 202, 202, 202, 204, 204, 204, 206, 208, 208, 208, 223, 228, 236, 239, 242, 276, 276, 303, 303], "ζ = 1/3*": [33, 33, 43, 43, 48, 48, 67, 67, 91, 91, 94, 94, 107, 107, 115, 115, 130, 130, 138, 138, 144, 144, 149, 149, 203, 203, 204, 204, 205, 205, 206, 206, 208, 208, 212, 212, 214, 214, 216, 216, 218, 218, 219, 219, 261, 261, 292, 292], "ζ = 1/2": [53, 53, 60, 60, 65, 65, 67, 67, 75, 75, 76, 76, 81, 81, 93, 93, 112, 112, 126, 126, 152, 152, 164, 164, 190, 190, 195, 195, 199, 199, 203, 203, 206, 206, 210, 210, 211, 211, 227, 227, 228, 228, 232, 232, 266, 266, 295, 295]}, "(0, 0, ζ)": {"ζ = 0": [0, 0, 0, 12, 12, 13, 13, 18, 18, 23, 25, 35, 48, 48, 48, 48, 58, 58, 58, 58, 121, 122, 130, 131, 183, 183, 183, 183, 202, 202, 202, 202, 204, 204, 204, 204, 208, 208, 208, 208, 228, 228, 239, 239, 276, 276, 303, 303], "ζ = 1/4*": [3, 3, 6, 10, 10, 15, 15, 18, 18, 19, 29, 34, 48, 48, 48, 48, 58, 58, 58, 58, 121, 122, 130, 131, 183, 183, 183, 183, 202, 202, 202, 202, 204, 204, 204, 204, 208, 208, 208, 208, 228, 228, 239, 239, 276, 276, 303, 303], "ζ = 1/2": [7, 7, 7, 7, 13, 13, 17, 17, 17, 17, 32, 32, 48, 48, 48, 48, 58, 58, 58, 58, 122, 122, 130, 130, 183, 183, 183, 183, 202, 202, 202, 202, 204, 204, 204, 204, 208, 208, 208, 208, 228, 228, 239, 239, 276, 276, 303, 303]}}, "density_of_states": {"bin_width_cm-1": 20, "percent_of_modes": [0, 3, 10, 11, 8, 6, 7, 4, 0, 7, 23, 11, 0, 4, 4, 0]}, "mean_frequency_cm-1": 154, "mean_frequency_by_element_cm-1": {"In": 127, "Ga": 169, "Se": 149}, "debye_temperature_of_the_mean_frequency_K": 295, "widest_gap_cm-1": 19, "branch_groups": [{"branches": 24, "range_cm-1": [0, 164], "kinetic_energy_percent": {"Se": 53, "Ga": 32, "In": 15}}, {"branches": 20, "range_cm-1": [183, 242], "kinetic_energy_percent": {"Se": 52, "Ga": 38}}, {"branches": 2, "range_cm-1": [261, 276], "kinetic_energy_percent": {"Ga": 51, "Se": 25, "In": 25}}, {"branches": 2, "range_cm-1": [292, 303], "kinetic_energy_percent": {"Ga": 85, "Se": 15}}], "zero_point_energy_meV_per_atom": 28.6, "vibrational_free_energy_meV_per_atom": {"50 K": 28, "100 K": 22, "200 K": 0, "298 K": -33, "600 K": -179, "1000 K": -431}, "vibrational_entropy_J_per_K_mol_atoms": {"50 K": 5.6, "100 K": 14.3, "200 K": 28.0, "298 K": 37.1, "600 K": 54.1, "1000 K": 66.7}, "isochoric_heat_capacity_J_per_K_mol_atoms": {"50 K": 8.7, "100 K": 16.6, "200 K": 22.1, "298 K": 23.6, "600 K": 24.6, "1000 K": 24.8}, "isochoric_specific_heat_at_298_K_J_per_g_K": 0.295, "mean_on_site_force_constant_N_per_m": {"In": 152, "Ga": 144, "Se": 125}, "rms_displacement_along_one_axis_at_298_K_Å": null, "rms_displacement_along_one_axis_at_0_K_Å": null, "rms_displacement_by_axis_at_298_K_Å": null}, "structure": {"cell": {"a": 3.814, "c": 32.636}, "sites": [["In", "2a", 0, 0, 0], ["Ga", "2a", 0, 0, 0.08], ["Ga", "2b", "1/3", "2/3", 0.249], ["Ga", "2b", "1/3", "2/3", 0.3236], ["Se", "2a", 0, 0, 0.2143], ["Se", "2a", 0, 0, 0.3581], ["Se", "2b", "1/3", "2/3", 0.4577], ["Se", "2b", "1/3", "2/3", 0.6148]], "relaxed_in": "r²SCAN+rVV10", "starting_structure": "a calculated one, made by putting other elements into a structure from the Materials Project or the Crystallography Open Database and relaxing it with the learned potential PET-OMat"}, "ground_state": {"method": "r²SCAN+rVV10", "program": "dft", "energy_above_hull_meV_per_atom": 19, "magnetic_order": "none"}, "notes_on_the_results": {"notes": ["The mode of 7 cm⁻¹ at A is within the calculation's noise of zero, and so might be imaginary.", "The optical frequencies at Γ are without the shift of the longitudinal modes, which takes none above the highest.", "The zone's boundary is listed only where a wave doubles the cell. The softest mode there has 49% of its kinetic energy on Se, 32% on Ga and 18% on In, and moves the atoms mostly perpendicular to c.", "A mode at Γ or on the zone's boundary is too soft, beside the calculation's noise, to be sure of its frequency or that it's real, so the displacements are unsettled and may be far off, and the sums at 50 to 200 K are less sure than the rest."]}, "run_times": {"this_property": ["r²SCAN+rVV10 single point (16 atoms, 128 k-points): 42 s on 4 vCPUs (AMD EPYC).", "r²SCAN+rVV10 single point, 56 runs: from 23 s (16 atoms, 128 k-points) to 78 s (32 atoms, 64 k-points) on 16 vCPUs (AMD EPYC), summing to 51 min.", "r²SCAN DFPT permittivity and Born charges with their ground state (16 atoms, 64 k-points, 128-point k-mesh for the density and further k-points of its own for the field's response): 9.0 min on 4 vCPUs (Intel Xeon Platinum 8175M).", "phonopy, phonon spectrum and thermal properties from given force constants (16 atoms): 3 s on 4 vCPUs (AMD EPYC).", "phonopy, phonon density of states from given force constants (16 atoms): 2 s on 4 vCPUs (AMD EPYC).", "phonopy, phonon dispersion from given force constants (16 atoms): 2 s on 4 vCPUs (AMD EPYC).", "Together these used 14 vCPU-hours."]}}